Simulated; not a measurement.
{"formula": "Sr2Mn(BO3)2", "space_group": "C2/m", "property": "altermagnetism and spin splitting", "method": {"name": "r²SCAN+U (U = 1.7 eV on Mn)", "program": "dft", "known_error": "Its classing of a given order agreed with a second analysis for all 137 antiferromagnets in our tests, so it is as sure as the calculated order and structure."}, "notes": ["These values belong to the calculated collinear order, which may well not be the real one, and another order would have others.", "The remaining notes are on the crystal's structure and ground state.", "In our tests on oxides of divalent Mn or Ni, the gap in r²SCAN with a U was mostly too narrow, by up to 1.8 eV.", "r²SCAN+U can choose the wrong magnetic order, or give one to a crystal that really has none."], "structure": {"cell": {"a": 9.175, "b": 5.186, "c": 6.234, "beta": 118.79}, "sites": [["Sr", "4i", 0.2074, 0, 0.6875], ["Mn", "2a", 0, 0, 0], ["B", "4i", 0.4449, 0, 0.2434], ["O", "4i", 0.2765, 0, 0.1573], ["O", "8j", 0.0322, 0.2708, 0.283]], "relaxed_in": "r²SCAN+U (U = 1.7 eV on Mn)", "starting_structure": "a calculated one from the Open Quantum Materials Database"}, "values": {"is_altermagnet": false, "largest_spin_moment_within_a_sphere_μB": 4.25}, "ground_state": {"method": "r²SCAN+U", "program": "dft", "energy_above_hull_meV_per_atom": 0, "magnetic_order": "antiferromagnetic"}, "notes_on_the_results": {"notes": ["In the calculated order, spins are opposed in all of the Mn–Mn pairs at 5.19 Å and in half at 5.27 Å. The real crystal's pattern can be another.", "It isn't an altermagnet, since a translation takes one spin's atoms to the other's, which makes the two spins' bands the same at every k-point. None of the orders that were searched is one."]}}